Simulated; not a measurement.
{"formula": "Ti6CrGa5", "space_group": "Immm", "property": "electric field gradients and quadrupole couplings", "method": {"name": "r²SCAN", "program": "dft", "known_error": "In our tests on 74 crystals, none a known magnet or with a U, 83 quadrupole couplings lay typically 10% from the measured ones, but small ones can be far off, and in four salts with nearly degenerate d orbitals Fe's Mössbauer splittings were mostly 1.6 to 3 times too large."}, "notes": ["The gradients are for atoms at rest. Vzz is the tensor's principal value of largest size. A coupling is the size of eQVzz/h, for the isotope's tabulated quadrupole moment Q (Stone, IAEA, INDC(NDS)-0833, 2021). A site's number counts its element's sites in the structure's order.", "The gradients are those of the magnetic state, whose order, uneven filling of the orbitals or slight distortion can give a site a gradient or an asymmetry that the structure's symmetry forbids. Where it makes a site's atoms differ, the largest is given. An NQR line leaves out the hyperfine field of that order, which would split it.", "The remaining notes are on the crystal's structure and ground state.", "r²SCAN puts the magnetic metals Cr, Fe and Co too low in energy beside many of their compounds, so one that has been made can seem unstable, most of all where that element is among its competing phases.", "r²SCAN can give a metal moments that are too large, or that the real one lacks, and can choose the wrong order."], "caution": "Some of these results are doubtful; see the notes after them.", "structure": {"cell": {"a": 3.961, "b": 7.871, "c": 12.009}, "sites": [["Ti", "4g", 0, 0.2453, 0], ["Ti", "8l", 0, 0.253, 0.334], ["Cr", "2b", 0, 0.5, 0.5], ["Ga", "2c", 0.5, 0.5, 0], ["Ga", "4i", 0, 0, 0.1618], ["Ga", "4j", 0.5, 0, 0.3349]], "relaxed_in": "r²SCAN", "starting_structure": "a calculated one from the Alexandria database"}, "values": {"sites": {"Ti1": {"Vzz_1e21_V_per_m2": -2.76, "asymmetry": 0.17, "isotope": "49Ti", "quadrupole_coupling_size_MHz": 16.5, "highest_NQR_line_MHz": 3.52}, "Ti2": {"Vzz_1e21_V_per_m2": 2.11, "asymmetry": 0.94, "isotope": "49Ti", "quadrupole_coupling_size_MHz": 12.6, "highest_NQR_line_MHz": 2.44}, "Cr": {"Vzz_1e21_V_per_m2": -5.5, "asymmetry": 0.32, "isotope": "53Cr", "quadrupole_coupling_size_MHz": 19.9, "highest_NQR_line_MHz": 10.1}, "Ga1": {"Vzz_1e21_V_per_m2": -8.08, "asymmetry": 0.13, "Vzz_axis": "along b", "isotope": "69Ga", "quadrupole_coupling_size_MHz": 33.4, "highest_NQR_line_MHz": 16.8}, "Ga2": {"Vzz_1e21_V_per_m2": -4.93, "asymmetry": 0.44, "Vzz_axis": "along b", "isotope": "69Ga", "quadrupole_coupling_size_MHz": 20.4, "highest_NQR_line_MHz": 10.5}, "Ga3": {"Vzz_1e21_V_per_m2": -8.81, "asymmetry": 0.02, "Vzz_axis": "along b", "isotope": "69Ga", "quadrupole_coupling_size_MHz": 36.4, "highest_NQR_line_MHz": 18.2}}}, "ground_state": {"method": "r²SCAN", "program": "dft", "energy_above_hull_meV_per_atom": 51, "magnetic_order": "ferrimagnetic", "kind_of_order_is_decided_in_this_method": false}, "notes_on_the_results": {"notes": ["By Löwdin's projections, Ga1's p orbital along the axis of Vzz holds 1.04 electrons, and the two across it 0.77 each on average; Ga2's p orbital along the axis of Vzz holds 0.99 electrons, and the two across it 0.86 each on average; Ga3's p orbital along the axis of Vzz holds 1.02 electrons, and the two across it 0.76 each on average. These counts move charge from anions to cations, so they compare only between sites with like neighbours, and to about 0.03 electron. In our tests such counts followed large changes of a gradient, but not always those of about 10%.", "At Ti1, Ti2 and Cr, a coarser mesh of k-points may change the gradient by up to a quarter, or by 0.04 × 10²¹ V/m² where it is small.", "Where the asymmetry is near 1, Vzz's sign and axis say little.", "The remaining notes are on the crystal's structure and ground state.", "The magnetic order is undecided, since the lowest states are too close to rank with confidence."]}, "run_times": {"this_property": ["r²SCAN single point with electric field gradients, 2 runs (12 atoms, spin-polarised): 56 s (540 k-points) and 92 s (1,080 k-points) on 16 vCPUs (AMD EPYC).", "r²SCAN single point (12 atoms, 640 k-points, spin-polarised): 68 s on 16 vCPUs (AMD EPYC).", "Together these used 58 vCPU-minutes."]}}